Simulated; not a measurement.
{"formula": "Ir5ZnAl4", "space_group": "P4/mmm", "property": "Mössbauer parameters", "of": {"nucleus": "193Ir"}, "method": {"name": "r²SCAN", "program": "dft", "known_error": "These runs use's own PAW data, which differ from the ground state's."}, "notes": ["Spin–orbit coupling is left out, which can move the gradients at and beside Ir. In our tests it moved some heavy elements' by next to nothing, and Bi's in Bi₂Se₃ by over half."], "caution": "Some of these results are doubtful; see the notes after them.", "values": {"sites": {"Ir1": {"isomer_shift_mm_per_s": -0.5, "quadrupole_splitting_mm_per_s": -0.48, "Vzz_1e21_V_per_m2": -3.12, "asymmetry": 0, "Vzz_axis": "along c"}, "Ir2": {"isomer_shift_mm_per_s": -0.48, "quadrupole_splitting_mm_per_s": -0.34, "Vzz_1e21_V_per_m2": -2.18, "asymmetry": 0, "Vzz_axis": "along c"}, "Ir3": {"isomer_shift_mm_per_s": -0.76, "quadrupole_splitting_mm_per_s": 0.73, "Vzz_1e21_V_per_m2": 4.76, "asymmetry": 0, "Vzz_axis": "along c"}}, "mean_isomer_shift_mm_per_s": -0.6}, "structure": {"cell": {"a": 2.991, "c": 14.986}, "sites": [["Ir", "1a", 0, 0, 0], ["Ir", "2g", 0, 0, 0.1988], ["Ir", "2g", 0, 0, 0.3966], ["Zn", "1d", 0.5, 0.5, 0.5], ["Al", "2h", 0.5, 0.5, 0.1008], ["Al", "2h", 0.5, 0.5, 0.3029]], "relaxed_in": "r²SCAN", "starting_structure": "a calculated one from the Alexandria database"}, "ground_state": {"method": "r²SCAN", "program": "dft", "energy_above_hull_meV_per_atom": 6, "magnetic_order": "none"}, "notes_on_the_results": {"notes": ["The parameters are for atoms at rest. Velocities are for the γ ray of 73 keV. The splitting has the sign of eQVzz, for the ground level's tabulated quadrupole moment Q of +751 mb (Stone, IAEA, INDC(NDS)-0833, 2021). A site's number counts its element's sites in the structure's order.", "At Ir2, a coarser mesh of k-points changes the quadrupole splitting by 0.03 mm/s.", "By Löwdin's projections in the DFT code, Ir1's d orbitals hold 8.19 electrons, and dxy + dx²−y² − (dxz + dyz)/2 − dz² is 0.00, with z along the axis of Vzz; Ir2's d orbitals hold 8.19 electrons, and dxy + dx²−y² − (dxz + dyz)/2 − dz² is 0.00, with z along the axis of Vzz; Ir3's d orbitals hold 8.33 electrons, and dxy + dx²−y² − (dxz + dyz)/2 − dz² is 0.00, with z along the axis of Vzz. These counts move charge from anions to cations, so they compare only between sites with like neighbours, and to about 0.03 electron. A positive imbalance makes Vzz more positive, but uneven p orbitals, which aren't counted, often outweigh it.", "The isomer shift is against Ir metal, from the density at the nucleus by a straight line that is fitted to the measured shifts of 7 sites. So few sites make the known error itself unsure, and five of them are complex ions, which we calculated in salts of our own choice."]}, "run_times": {"this_property": ["r²SCAN single point with electric field gradients (10 atoms, 2,888 k-points): 1.8 min on 4 vCPUs (Intel Xeon).", "r²SCAN single point with electric field gradients on a coarser k-mesh as a check (10 atoms, 1,350 k-points): 33 s on 4 vCPUs (Intel Xeon).", "r²SCAN single point (10 atoms, 676 k-points): 18 s on 4 vCPUs (AMD EPYC).", "Together these used 10 vCPU-minutes."]}}